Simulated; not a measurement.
{"material": "amorphous Ti₅₈Ta₄₂ oxide", "nominal_atomic_percent": {"O": 68.85, "Ta": 13.08, "Ti": 18.07}, "how_its_cells_were_made": "The learned potential PET-MAD-S 1.6 cooled 6 melts of about 100 atoms (starting temperature 3900 to 4100 K) at 86 to 91 K/ps, with its pressure corrected to DFT's, to 45% of their starting temperature, and then to 300 K in a few ps. VASP, in r²SCAN+rVV10 without spin, then relaxed each glass's atoms and volume at 0 K. Springs kept the hot anions from pairing. So fast a quench leaves more disorder than a real glass has, and the composition may really crystallise or unmix.", "cells": 6, "density": {"method": "The volume that VASP's r²SCAN+rVV10 gave after the learned potential's quench.", "known_error": "It was 4% from the measured density (root mean square) in 45 oxide glasses and dense films.", "g_per_cm3": 5.85}, "thermal_conductivity": {"method": "Calculated by the harmonic theory of Allen and Feldman, in r²SCAN+rVV10 without spin, by our plane-wave PAW DFT code. That relaxed each cell's atoms again at its volume, to 0.003 eV/Å, and found its force constants by perturbation theory, at 500 eV and Γ. They were interpolated to 4×4×4 wavevectors, with the long-ranged forces of the Born charges. A mode's diffusivity sums its couplings to the others by the heat flux, and we gave that sum's delta function a Gaussian's standard deviation of 1.1 to 1.3 meV, which is four spacings of the lower half of the modes. The modes have Bose–Einstein statistics, and the structure is frozen at every temperature. Anharmonicity, the long free paths of sound waves, any electrons' heat and a film's interfaces are left out.", "known_error": "It usually reads low, and it failed its check on films. For about 55 bulk oxide glasses at room temperature, it gave a median 0.8 of the measured value, and 0.65 to 1.1 for eight in ten. About a quarter of those were measured as diffusivities, which we multiplied by our own heat capacities. For 19 oxide and nitride films the median was 0.8 too, but that range was 0.5 to 1.6, and it predicted the changes between one laboratory's films no better than assuming none. In–Zn and In–Ga–Zn oxides read 0.45 to 0.75, and no oxide of Hf or Zr could be checked. Other temperatures are nearly unchecked, and the cold values can be much lower still, as Si₃N₄'s was at 100 K.", "numerical_tests": "In tests on three to fourteen oxide cells each, other k-points, a higher cutoff or HSE06 moved the value at 300 K by under 2%. Twice the atoms moved Al₂O₃'s by 2%, and SiO₂'s by −1 ± 8%. VASP's force constants, with our own sum, agreed within 3% in two cells.", "at_300_k_w_per_m_k": 0.873, "its_standard_error_over_the_cells": 0.02, "by_cell_at_300_k_w_per_m_k": {"1": 0.903, "2": 0.825, "3": 0.86, "4": 0.911, "5": 0.829, "6": 0.912}, "thermal_diffusivity_at_300_k_mm2_per_s": 0.355, "by_temperature_w_per_m_k": {"100 K": 0.399, "150 K": 0.575, "200 K": 0.706, "250 K": 0.803, "300 K": 0.873, "400 K": 0.965, "500 K": 1.02, "600 K": 1.05}}, "minimum_thermal_conductivity": {"method": "Cahill and Pohl's formula, for comparison, with the speeds of sound from Voigt's averages of VASP's r²SCAN+rVV10 elastic constants. For those a learned potential proposed how the ions follow a strain.", "known_error": "For about 75 oxides and nitrides, the value at 300 K was a median 1.0 times the measured one, and 0.7 to 1.6 for eight in ten. Such cells' Young's moduli average about a fifth under the measured ones, so the speeds are probably a tenth low.", "longitudinal_and_transverse_speeds_km_per_s": [4.9, 2.64], "at_300_k_w_per_m_k": 0.95, "at_high_temperature_w_per_m_k": 1.1}, "thermodynamics": {"method": "Our harmonic sums over the same r²SCAN+rVV10 modes of our DFT code, at constant volume.", "known_error": "They weren't checked against measurements. They leave out anharmonicity, expansion, the glass transition and the configurational entropy.", "heat_capacity_j_per_g_k": {"100 K": 0.162, "150 K": 0.253, "200 K": 0.325, "250 K": 0.379, "300 K": 0.42, "400 K": 0.474, "500 K": 0.505, "600 K": 0.525}, "vibrational_entropy_at_300_k_j_per_k_and_mole_of_atoms": 18.4, "zero_point_energy_mev_per_atom": 73.8}, "vibrations": {"method": "Our sums over the same harmonic r²SCAN+rVV10 modes and Allen–Feldman diffusivities of our DFT code, with the cells pooled. A participation ratio is 1 where all atoms share a mode's energy equally.", "known_error": "They weren't checked against measurements. In four cells of various glasses, VASP's wavenumbers agreed within about 5 cm⁻¹ (root mean square). So small a cell describes the lowest band poorly, and overstates a localised mode's participation ratio.", "columns": ["per cent of the modes", "their mean diffusivity in mm²/s", "per cent of the conductivity at 300 K", "their mean participation ratio at Γ", "per cent of the infrared intensity at Γ, by the Born charges of every cell"], "by_wavenumber_per_cm": {"0 to 100": [7.8, 0.567, 17.0, 0.21, 0.7], "100 to 200": [15.6, 0.385, 22.2, 0.37, 4.6], "200 to 300": [17.0, 0.369, 21.5, 0.44, 12.5], "300 to 400": [15.0, 0.325, 15.0, 0.43, 17.3], "400 to 500": [13.5, 0.28, 10.1, 0.37, 18.9], "500 to 600": [10.8, 0.252, 6.1, 0.3, 18.4], "600 to 700": [8.8, 0.247, 4.0, 0.27, 16.8], "700 to 800": [4.1, 0.277, 1.6, 0.24, 4.6], "800 to 900": [4.6, 0.367, 1.9, 0.24, 4.2], "900 to 1000": [2.7, 0.217, 0.5, 0.11, 2.0], "1000 to 1100": [0.1, 0.06, 0.0, 0.05, 0.0]}}, "dielectric_response": {"method": "Perturbation theory in r²SCAN+rVV10 by our DFT code, on a shifted 2×2×2 mesh, with the ions' part from the harmonic modes at Γ. One soft mode can dominate that part in a cell, so these are medians over every cell.", "known_error": "These weren't themselves checked against measurements. In 356 oxide cells both constants were a median 2% above those of a method in VASP, whose static constant erred by about 25% against measured oxides. That one was 1.6 to 1.8 times too high for five of nine films with much La or Zr, and only 0.4 to 0.6 of the four highest measured constants, those of Nb₂O₅, SrTa₂O₆, LaLuO₃ and a bismuth borate.", "electronic_dielectric_constant": 5.05, "static_dielectric_constant": 25.9, "mean_born_charges_e": {"O": -2.61, "Ta": 6.51, "Ti": 5.18}}, "run_times": ["r²SCAN+rVV10 relaxation, perturbation theory with a field and Allen–Feldman sums in our DFT code, 6 runs (96 to 103 atoms): 435 to 643 s each on 16 vCPUs (AMD EPYC)."]}